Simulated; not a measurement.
{"formula": "SmCuS2", "space_group": "P2_1/c", "property": "band gap", "method": {"name": "HSE06, without phonons or spin–orbit coupling", "program": "our DFT code", "known_error": "In our tests on 80 compounds of Cu or Ag, HSE06 missed the measured gap by 0.35 eV on average, and was usually too narrow."}, "notes": ["Real 4f levels can lie within the gap, and absorb light below it.", "The remaining notes are on the crystal's structure and ground state.", "Sm is calculated as trivalent, with its 4f electrons held in the core, so their moment and levels are left out. Its PAW file is pslibrary's, regenerated with an added f projector that was set by agreement with VASP.", "Sm's empty 4f level may really lie below the conduction band, and narrow the gap."], "caution": "The crystal's structure or ground state is in some doubt; see the notes after the results.", "structure": {"cell": {"a": 6.456, "b": 7.105, "c": 6.804, "beta": 97.62}, "sites": [["Sm", "4e", 0.1919, 0.0504, 0.3015], ["Cu", "4e", 0.4209, 0.6586, 0.4462], ["S", "4e", 0.0818, 0.726, 0.498], ["S", "4e", 0.4118, 0.1151, 0.7221]], "relaxed_in": "r²SCAN", "starting_structure": "a measured one from the Crystallography Open Database"}, "values": {"band_gap_eV": 2.1, "gap_type": "direct", "valence_top_at": "Γ", "conduction_bottom_at": "Γ", "least_direct_gap_eV": 2.1}, "ground_state": {"method": "r²SCAN", "program": "our DFT code", "energy_above_hull_meV_per_atom": 0, "band_gap_eV": 1.41, "magnetic_order_without_4f_moments": "none"}, "notes_on_the_results": {"notes": ["The remaining notes are on the crystal's structure and ground state.", "Learned potentials relaxed some other structures of this formula and put them higher, and DFT didn't calculate them, so one may still be lower."]}, "run_times": {"this_property": ["Our DFT code, HSE06 single point with band energies (16 atoms, 54 k-points, bands at 4 k-points): 4.3 min on 16 vCPUs (AMD EPYC)."]}}